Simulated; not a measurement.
{"formula": "Rb2MgAt4", "space_group": "I4/mmm", "property": "effective masses", "method": {"name": "r²SCAN+rVV10 without spin–orbit coupling or phonons, as the bare bands' conductivity masses, averaged over each edge's carriers at 300 K", "program": "The DFT code and BoltzTraP2 26.3.1", "known_error": "Without spin–orbit coupling, masses in compounds of Tl, Pb, Bi, Po or At can be far off, and in our tests on two lead chalcogenides were about four times the measured ones or more."}, "notes": ["A carrier's mass is the harmonic mean over directions.", "The distance to the next band is the least at one k-point, among the states within 0.1 eV of the edge.", "Spin–orbit coupling on its heavy atoms can change the masses markedly.", "Coordinates of k are in the reciprocal axes of the conventional cell.", "The remaining notes are on the crystal's structure and ground state.", "Nearly all the compounds of At from which the hull is built are copies of like elements' compounds, so a missing competing phase is likelier than usual.", "Spin–orbit coupling, left out unless a result names it, is strong in At. In our r²SCAN tests it raised four astatides' formation energies by 0.2 eV per At atom, lowered KAtF₄'s by as much, and narrowed the astatides' gaps by up to 0.9 eV.", "The gap in r²SCAN+rVV10 is typically 20 to 30% too narrow, by our tests.", "With spin–orbit coupling a gap in r²SCAN+rVV10 is usually too narrow, so it needn't be nearer the real one than the gap without."], "caution": "The crystal's structure or ground state is in some doubt; see the notes after the results.", "values": {"electron_mass_mₑ": 0.31, "electron_masses_by_direction_mₑ": {"in the ab plane": 0.26, "along c": 0.49}, "electron_density_of_states_mass_mₑ": 0.3, "effective_density_of_conduction_states_at_300_K_per_cm3": 4.2e+18, "conduction_bottom_at": "Γ", "distance_to_the_next_conduction_band_eV": 1.18, "hole_mass_mₑ": 1.4, "hole_masses_by_direction_mₑ": {"in the ab plane": 1.6, "along c": 1.2}, "hole_density_of_states_mass_mₑ": 2.9, "effective_density_of_valence_states_at_300_K_per_cm3": 1.2e+20, "valence_top_at": "zone-boundary point k = (0.5, 0.5, 0)", "distance_to_the_next_valence_band_eV": 0.0}, "structure": {"cell": {"a": 5.93, "c": 18.498}, "sites": [["Rb", "4e", 0, 0, 0.362], ["Mg", "2a", 0, 0, 0], ["At", "4c", 0, 0.5, 0], ["At", "4e", 0, 0, 0.1631]], "relaxed_in": "r²SCAN+rVV10", "starting_structure": "a guess, made by putting other elements into another crystal's structure, with its cell estimated from like compounds, by learned potentials and a fit to DFT's volumes"}, "ground_state": {"method": "r²SCAN+rVV10", "program": "dft", "energy_above_hull_meV_per_atom": 46, "magnetic_order": "none"}, "notes_on_the_results": {"notes": ["The remaining notes are on the crystal's structure and ground state.", "Another structure of this formula, one built by analogy with a form of Rb₂ZnI₄, in space group P2_1/m, lies 42 meV per atom below the crystal."]}, "run_times": {"this_property": ["r²SCAN+rVV10 single point with band energies (7 atoms, 32 k-points, bands at 20 k-points): 15 s on 4 vCPUs (AMD EPYC).", "r²SCAN+rVV10 single point with band energies, 5 runs (7 atoms, 32 k-points): from 19 s (bands at 136 k-points) to 33 s (bands at 320 k-points) on 16 vCPUs, summing to 2.4 min.", "BoltzTraP2, band interpolation and Boltzmann transport (7 atoms, 4 bands, 525 irreducible k-points): 8 s on 4 vCPUs (Intel Xeon).", "Together these used 39 vCPU-minutes."]}}